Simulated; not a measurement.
{"formula": "Bi2W2O9", "space_group": "Pbcn", "property": "point defect", "of": {"defect": "Nb on W's site"}, "method": {"name": "DD-RSH-CAM supercell at one k-point, with the atoms held where r²SCAN left them after a search in PBEsol, and corrected for its size", "program": "VASP 6.6.1, with our DFT code for the band gap and the permittivities, and pydefect 0.10.1 for the correction", "known_error": "Four deep acceptors' levels were 0.4 to 1.2 eV deeper than measured."}, "notes": ["Where Nb has a partly filled d or f shell, its levels are less sure, since its structures and spins come from semilocal functionals, and a hybrid too can misplace such a shell.", "Only the nearest neighbours are listed, so longer bonds may be left out."], "caution": "Some of these results are doubtful; see the notes after them.", "structure": {"cell": {"a": 23.836, "b": 5.436, "c": 5.458}, "sites": [["Bi", "8d", 0.1963, 0.2282, 0.1342], ["W", "8d", 0.0764, 0.2543, 0.6666], ["O", "4c", 0, 0.6911, 0.25], ["O", "8d", 0.0655, 0.0424, 0.4254], ["O", "8d", 0.0879, 0.4694, 0.9937], ["O", "8d", 0.1515, 0.1809, 0.7268], ["O", "8d", 0.2498, 0.012, 0.4141]], "relaxed_in": "r²SCAN", "starting_structure": "a measured one from the Crystallography Open Database"}, "values": {"host_band_gap_eV": 4.18, "stable_charges": null, "transition_levels": [{"charges": "+2/-1", "above_valence_band_eV": null, "below_conduction_band_eV": null}]}, "ground_state": {"method": "r²SCAN", "program": "our DFT code", "energy_above_hull_meV_per_atom": 0, "magnetic_order": "none"}, "notes_on_the_results": {"notes": ["Charges from +3 to −1 were calculated, in a supercell of 208 atoms whose images lie 10.9 Å apart. There, at one mean-value k-point, away from Γ, VASP relaxed 16 defect structures with PBEsol, and then, with r²SCAN, the best at each charge that the defect held. A relaxation stops, often at its first step in the second functional, once it is predicted to gain under 4 meV more in the first or 8 meV in the second, and that gain is counted. One that runs out of steps may have up to 50 meV left. The size correction (after Kumagai and Oba) uses a static permittivity of 31 to 56 by axis. Of two sites it is on the one that is lowest at a charge of −1, by 0.00 eV in PBEsol. Its other charges were started only there, and on another site its levels may differ.", "VASP then ran DD-RSH-CAM on three of the defect's structures and on the perfect cell, with the atoms held. Those are the states that were stable in r²SCAN or might become so, with any other spin that lay lowest in PBEsol but that neither of the two could hold, and the hybrid hasn't tested any other charge. The valence-band top is the perfect cell's highest level, moved by r²SCAN's step from its k-point to the true top, and the gap of 4.2 eV is DD-RSH-CAM's by our DFT code. These values leave out spin–orbit coupling, which narrows the ground state's gap by 0.09 eV. DD-RSH-CAM's share of exact exchange falls from 100% at short range to 18% at long range, which is the inverse of the crystal's electronic permittivity, and is half way between at 0.4 Å. Where a band edge is made of d levels whose shell isn't full, DD-RSH-CAM's gap can be far too wide: by 1 to 3 eV in the monoxides from MnO to NiO (Liu et al., 2020, J. Phys.: Condens. Matter 32, 015502). In our tests it is 0.7 eV too wide in TiO₂, whose shell is empty, and in LiCoO₂, whose cobalt has no moment, it is 6.5 eV where HSE06 gives 4.2.", "The study in r²SCAN has these doubts. The closed shell at a charge of +1 came out unstable beside a stable open one, from whose structure it wasn't started. So a lower form or spin of it may have been missed, and its energy and levels aren't settled. A charge of 0 may be stable too, since there is only a bound on its energy. The hybrid ran only on its structures, so a level beside a charge of +1 isn't settled here either.", "As the Fermi level rises through the gap, the defect's charge seems to go from +2 to −1. (+2/−1) isn't settled: at a charge of 0, the search for a trapped hole found only one that has at most a quarter of its orbital on any one atom, and whose depth this method can't give. Such a carrier can still be a small polaron that one atom shares with its neighbours. By r²SCAN or r²SCAN+rVV10, with the self-interaction taken out, most that we examined had over two thirds of their orbital on seven atoms. Whatever that state's energy, the charges +1 and −1 cross 1.10 eV above the valence-band top and 3.09 eV below the conduction-band bottom, so the acceptor level is at least that deep. The charge of +2 may not be stable at all, since the state at a charge of 0 may lie lower.", "Counting from the valence-band top, the study from r²SCAN's energies, in HSE06's gap of 3.6 eV, has (+2/−1) unsettled at 0.55 eV. Not all of that study's levels are settled.", "At a charge of −1, it has 6 O at 1.84 to 2.23 Å, where W had 6 O at 1.77 to 2.16 Å. At a charge of +2, with one unpaired electron and 90% of the atoms' spin on two O, it has 6 O at 1.89 to 2.24 Å, where W had 5 O at 1.77 to 2.15 Å, and lies 0.7 Å off the site, and one O atom has moved 1.1 Å off its site, and two O have formed a bond of 1.35 Å.", "At a charge of +2, DD-RSH-CAM leaves a force of 1.6 eV/Å, net of any in the perfect cell, on an atom, so that state might gain up to some tenths of an eV by relaxing.", "These further numbers aren't settled. By DD-RSH-CAM's own states, at +2, +1 and −1, (+2/−1) lies 1.28 eV above the valence-band top.", "The remaining notes are on the crystal's structure and ground state.", "The crystal's relaxation began in space group Pna2_1 with 52 atoms in the primitive cell, and ended within 0.03 Å of the higher symmetry of space group Pbcn.", "Without spin–orbit coupling, a wide gap in r²SCAN of an oxide of Bi is typically within about 10% of the measured edge of absorption."]}, "run_times": {"this_property": ["Our DFT code, r²SCAN DFPT permittivity and Born charges with their ground state (52 atoms, 24 k-points, further k-points of its own for the field's response): 2.2 min on 16 vCPUs (AMD EPYC).", "Our DFT code, RPA@r²SCAN dielectric matrix at one q-point with its ground state (52 atoms, 2 k-points, 2,950 empty bands, 100 eV screening cutoff): 4.1 min on 16 vCPUs (AMD EPYC).", "Our DFT code, DD-RSH-CAM single point (52 atoms, 18 k-points): 6.0 min on 32 vCPUs (AMD EPYC).", "Our DFT code, DD-RSH-CAM's screened stand-in single point with band energies (52 atoms, 18 k-points, bands at 4 k-points): 9.3 min on 32 vCPUs (AMD EPYC).", "Our DFT code, r²SCAN single point (52 atoms, 18 k-points): 45 s on 4 vCPUs (AMD EPYC).", "Our DFT code, r²SCAN single point (52 atoms, 50 k-points): 35 s on 16 vCPUs (AMD EPYC).", "Our DFT code, HSE06 single point with band energies (52 atoms, 18 k-points, bands at 4 k-points): 6.8 min on 32 vCPUs (AMD EPYC).", "Our DFT code, r²SCAN single point with band energies (52 atoms, 30 k-points, bands at 4 k-points): 36 s on 16 vCPUs (AMD EPYC).", "Our DFT code, r²SCAN DFPT Γ-point phonons, permittivity and Born charges with their ground state (52 atoms, 24 k-points, further k-points of its own for the field's response): 12 min on 16 vCPUs (AMD EPYC).", "pydefect, finite-size charge corrections, 29 runs: 2 to 21 s each on 4 vCPUs, summing to 2.3 min.", "Its runs, timed or not, include those on the perfect crystal, and the semilocal search for the defect's structures."]}}